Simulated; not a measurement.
{"formula": "Bi6RuO12", "space_group": "P-1", "property": "surface energy and work function", "of": {"face": "(1 0 -1)", "termination": "Bi, with O at 0.35 Å and BiO at 0.71 Å beneath it as cut"}, "method": {"name": "r²SCAN on a slab", "program": "dft", "known_error": "In our r²SCAN tests on four faces of Fe and Ni, work functions were 0.25 to 1.0 eV too low, and Fe's mean surface energy matched measurement; other magnets' are untested."}, "notes": ["The slab was started in the crystal's magnetic order, and no other was tried at the face.", "The surface stress is rough: in our test on one face of a metal, it went from 0.8 to 1.9 N/m with the mesh and the thickness.", "The moments are sizes, for each element's outermost atoms, however deep those lie. Each is within a sphere whose radius is about 0.4 of its atom's shortest bond, so a change in that bond at the face changes the value by that alone.", "The cut breaks 7.3 Bi–O (2.56 to 2.62 Å) bonds per nm², besides 14.6 Bi–O (2.76 to 2.86 Å) contacts, for the two new faces together.", "The slab is bare and stoichiometric. A learned potential (PET-OMat) chose its cut and starting positions, from which r²SCAN relaxed it. A reconstruction may have been missed, and no other thickness was tried.", "The values leave out spin–orbit coupling.", "The remaining notes are on the crystal's structure and ground state.", "Without a U, r²SCAN can turn an insulating oxide or halide with moments into a metal.", "The magnetic orders were compared without spin–orbit coupling, which is strong on Ru, and can change which is lowest.", "r²SCAN can give a metal moments that are too large, or that the real one lacks, and can choose the wrong order."], "caution": "Some of these results are doubtful; see the notes after them.", "values": {"surface_energy_J_per_m2": 0.31, "work_function_eV": 4.53, "tensile_surface_stress_averaged_over_directions_N_per_m": 0.0, "outer_atoms_move_out_from_slab_middle_A": {"Bi": -0.22}, "moment_within_spheres_of_topmost_atoms_μB": {"Ru": 1.11}, "their_moment_within_spheres_in_the_crystal_μB": {"Ru": 1.06}}, "structure": {"cell": {"a": 6.677, "b": 6.685, "c": 6.745, "alpha": 98.67, "beta": 101.7, "gamma": 100.15}, "sites": [["Bi", "2i", 0.1476, 0.5865, 0.2908], ["Bi", "2i", 0.2913, 0.1429, 0.5837], ["Bi", "2i", 0.4176, 0.7075, 0.8531], ["Ru", "1a", 0, 0, 0], ["O", "2i", 0.0144, 0.7153, 0.9351], ["O", "2i", 0.0716, 0.9769, 0.2895], ["O", "2i", 0.1747, 0.4158, 0.5426], ["O", "2i", 0.2948, 0.0684, 0.9898], ["O", "2i", 0.4256, 0.5514, 0.1772], ["O", "2i", 0.4412, 0.8003, 0.5583]], "relaxed_in": "r²SCAN", "starting_structure": "a calculated one from the Alexandria database", "slab": {"atoms": 114, "thickness_A": 15.6, "surface_cell": {"a": 6.69, "b": 16.53, "gamma": 98.0}}}, "ground_state": {"method": "r²SCAN", "program": "dft", "energy_above_hull_meV_per_atom": 25, "magnetic_order": "antiferromagnetic"}, "notes_on_the_results": {"notes": ["The atoms of so soft a crystal can stay where the learned potential left them, with forces under the limit, so the outer atoms' moves are unsure.", "The remaining notes are on the crystal's structure and ground state.", "The crystal's relaxation began in space group R-3 with 19 atoms in the primitive cell, and didn't keep that symmetry.", "Against the structure on which the magnetic orders were first compared, the lowest one's relaxation strains the crystal by up to 2.0% and shifts atoms by up to 0.12 Å."]}, "run_times": {"this_property": ["The learned potential PET-OMat, first guess at the structure, which DFT may not use (38 atoms): 10 s on 4 vCPUs (AMD EPYC).", "The learned potential PET-OMat, screening and relaxations of candidate slabs, 6 runs: from 9 s (at most 96 atoms) to 6.8 min (at most 149 atoms, 9 faces) on 16 vCPUs, summing to 19 min.", "r²SCAN relaxation in a fixed cell, 3 runs (114 atoms, spin-polarised, cell with vacuum): from 8.8 min (18 k-points, 7 steps) to 11 min (18 k-points, 10 steps) on 16 vCPUs (AMD EPYC), summing to 29 min.", "r²SCAN single point, 3 runs (114 atoms, spin-polarised, cell with vacuum): from 4.5 min to 4.9 min (both of those: 36 k-points) on 32 vCPUs (AMD EPYC), summing to 14 min.", "r²SCAN single point, 3 runs (38 atoms, spin-polarised): from 3.1 min to 3.3 min (both of those: 468 k-points) on 16 vCPUs (AMD EPYC), summing to 9.6 min.", "r²SCAN single point with band energies (114 atoms, 35 k-points, bands at 17 k-points, spin-polarised, cell with vacuum): 6.3 min on 32 vCPUs (AMD EPYC).", "Together these used 26 vCPU-hours.", "These runs were for 3 cuts of its faces together."]}}